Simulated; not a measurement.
{"formula": "Ni6ZnAl8", "space_group": "R-3", "property": "surface energy and work function", "of": {"face": "(1 0 -1 1)", "termination": "half a plane of Zn, with Ni at 0.27 Å beneath it as cut"}, "method": {"name": "r²SCAN on a slab", "program": "dft", "known_error": "In our r²SCAN tests, work functions were 0.2 eV too low on average and up to 0.7 (37 faces of 16 crystals), and five elements' mean surface energies within 21% of measurement; compounds' are untested."}, "notes": ["The slab has no spin, so any moment that Ni would take up at the face is left out.", "The surface stress is rough: in our test on one face of a metal, it went from 0.8 to 1.9 N/m with the mesh and the thickness.", "The cut leaves half of one plane on each side, and a face that ends in a whole plane can have very different values.", "The cut breaks 21.9 Ni–Al (2.41 to 2.52 Å), 11.0 Al–Al (2.73 to 2.88 Å), 8.2 Ni–Ni (2.70 to 2.73 Å), 8.2 Ni–Zn (2.43 Å) and 8.2 Zn–Al (2.86 Å) bonds per nm², for the two new faces together.", "The slab is bare and stoichiometric. A learned potential (PET-OMat) chose its cut and starting positions, from which r²SCAN relaxed it. A reconstruction may have been missed, and no other thickness was tried."], "structure": {"cell": {"a": 6.931, "c": 14.621}, "sites": [["Ni", "18f", 0.0003, 0.3353, 0.9507], ["Zn", "3a", 0, 0, 0], ["Al", "6c", 0, 0, 0.3331], ["Al", "18f", 0.001, 0.3319, 0.1168]], "relaxed_in": "r²SCAN", "starting_structure": "a calculated one from the Alexandria database", "slab": {"atoms": 60, "thickness_A": 11.1, "surface_cell": {"a": 6.31, "b": 11.65, "gamma": 96.5}}}, "values": {"surface_energy_J_per_m2": 2.06, "work_function_eV": 4.24, "tensile_surface_stress_averaged_over_directions_N_per_m": 0.7, "outer_atoms_move_out_from_slab_middle_A": {"Zn": -0.16}}, "ground_state": {"method": "r²SCAN", "program": "dft", "energy_above_hull_meV_per_atom": 33, "magnetic_order": "none"}, "notes_on_the_results": {"notes": ["Another cut of this face gives 2.06 J/m², as the mean of its two sides."]}, "run_times": {"this_property": ["The learned potential PET-OMat, first guess at the structure, which DFT may not use (15 atoms): 13 s on 4 vCPUs (AMD EPYC).", "The learned potential PET-OMat, screening and relaxations of candidate slabs, 5 runs: from 31 s (at most 112 atoms, 1 face) to 4.7 min (at most 112 atoms, 14 faces) on 16 vCPUs, summing to 8.2 min.", "r²SCAN relaxation in a fixed cell, 4 runs (cell with vacuum): from 90 s (30 atoms, 36 k-points, 5 steps) to 3.0 min (90 atoms, 16 k-points, 4 steps) on 16 vCPUs (Intel Xeon), summing to 9.2 min.", "r²SCAN single point, 8 runs: from 43 s (15 atoms, 972 k-points) to 5.3 min (90 atoms, 32 k-points, cell with vacuum) on 16 vCPUs, summing to 16 min.", "Together these used 8.9 vCPU-hours.", "These runs were for 4 cuts of its faces together."]}}